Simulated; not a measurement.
{"formula": "Mg3IrIn", "space_group": "P2_1/m", "property": "plasma frequency and Fermi velocity", "method": {"name": "r²SCAN", "program": "The DFT code and BoltzTraP2 26.3.1", "known_error": "In our tests on 28 metals, its plasma frequencies missed the measured ones by 13% in the median and were mostly too high, most of all in the magnets Fe and FeSn, at 1.7 and 2.6 times the measured."}, "notes": ["BoltzTraP2 interpolated the bands from 2290 irreducible k-points. The sums over the Fermi surface are at 300 K, without spin–orbit coupling. The plasma frequency is Drude's, unscreened. All electrons are taken to have one mean free path λ, which isn't calculated. Correlations that make electrons heavier are left out."], "structure": {"cell": {"a": 5.286, "b": 4.606, "c": 7.891, "beta": 107.11}, "sites": [["Mg", "2e", 0.1299, 0.25, 0.0938], ["Mg", "2e", 0.3472, 0.25, 0.4851], ["Mg", "2e", 0.82, 0.25, 0.3414], ["Ir", "2e", 0.8988, 0.25, 0.7059], ["In", "2e", 0.48, 0.25, 0.8668]], "relaxed_in": "r²SCAN", "starting_structure": "a calculated one from the Alexandria database"}, "values": {"plasma_frequency_eV": 4.79, "rms_fermi_velocity_1e5_m_per_s": 6.58, "resistivity_times_mean_free_path_1e-16_ohm_m2": 14.9, "lowest_plasma_frequency_eV": 3.82, "highest_plasma_frequency_eV": 5.75, "resistivity_times_mean_free_path_along_best_axis_1e-16_ohm_m2": 10.7, "resistivity_times_mean_free_path_along_worst_axis_1e-16_ohm_m2": 23.1}, "ground_state": {"method": "r²SCAN", "program": "dft", "energy_above_hull_meV_per_atom": 37, "magnetic_order": "none"}, "notes_on_the_results": {"notes": ["The plasma frequency is 5.75 eV along b, 4.59 normal to the bc plane and 3.82 along c, with a root mean square of 4.79. On their own k-mesh, these sums have 0.37 states per eV and atom at the Fermi level.", "The resistivity times λ is 10.7 × 10⁻¹⁶ Ω m² along b, 15.5 at 5° from the normal to the bc plane and 23.1 at 5° from c, with a harmonic mean of 14.9."]}, "run_times": {"this_property": ["r²SCAN single point with band energies, 8 runs (10 atoms, 252 k-points): from 11 s (bands at 112 k-points) to 26 s (bands at 1,145 k-points) on 16 vCPUs (AMD EPYC), summing to 2.4 min.", "BoltzTraP2, band interpolation and Boltzmann transport, 4 runs (10 atoms, 5 bands): from 7 s (112 irreducible k-points) to 33 s (2,290 irreducible k-points) on 4 vCPUs (AMD EPYC), summing to 55 s.", "Together these used 42 vCPU-minutes."]}}